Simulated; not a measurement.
{"formula": "Rb3AgGe4", "space_group": "Pmmn", "property": "refractive index and optical absorption", "method": {"name": "r²SCAN by independent particles, moved to HSE06's gap, without excitons, local fields, phonons or spin–orbit coupling", "program": "dft", "known_error": "In our tests on 54 crystals with direct gaps over 1.2 eV, it missed the refractive index measured below the gap by 3% on average, while Abbe numbers were about a quarter too high, and absorption near the edge was often only half the measured."}, "notes": ["The onsets share the error of HSE06's gap. In our tests on 80 compounds of Cu or Ag, HSE06 missed the measured gap by 0.35 eV on average, and was usually too narrow.", "Coordinates of k are in the reciprocal axes of the conventional cell.", "The remaining notes are on the crystal's structure and ground state.", "In an intermetallic compound, boride, carbide or silicide of a transition metal, the gap in r²SCAN can be too wide as well as too narrow."], "structure": {"origin_choice": 2, "cell": {"a": 6.931, "b": 12.423, "c": 6.231}, "sites": [["Rb", "2a", 0.25, 0.25, 0.0726], ["Rb", "4e", 0.25, 0.0153, 0.6658], ["Ag", "2b", 0.25, 0.75, 0.8081], ["Ge", "4e", 0.25, 0.6402, 0.1732], ["Ge", "4f", 0.555, 0.25, 0.5611]], "relaxed_in": "r²SCAN", "starting_structure": "a calculated one from the Alexandria database"}, "values": {"refractive_index_at_long_wavelengths": 2.83, "electronic_permittivity": 8.06, "refractive_index_at_589_nm": 3.65, "refractive_index_at_589_nm_by_polarisation": {"along a": 3.47, "along b": 3.23, "along c": 4.24}, "birefringence_at_long_wavelengths": 0.529, "birefringence_at_589_nm": 1.004, "abbe_number": null, "onset_of_direct_absorption_at_1_per_μm_eV": 1.84, "onset_above_band_gap_eV": 0.47, "onset_of_direct_absorption_at_10_per_μm_eV": 2.01, "direct_absorption_at_589_nm_per_μm": 13, "efficiency_of_an_ideal_solar_cell_0.5_μm_thick_by_direct_absorption_percent": 17.9}, "ground_state": {"method": "r²SCAN", "program": "dft", "energy_above_hull_meV_per_atom": 0, "magnetic_order": "none"}, "notes_on_the_results": {"notes": ["Every transition is moved up by 0.26 eV, which makes the least direct gap 1.84 eV, as in HSE06. The band gap in HSE06 is 1.37 eV, and without phonons nothing is absorbed between the two.", "The transition across r²SCAN's least direct gap, at a point near k = (0.39, 0.45, 0), is allowed: its Kane energy 2|p|²/m is 1.89 eV, as a mean over polarisations (0.19 along a, 0.04 along b and 5.4 along c). Several states lie at each end, and the Kane energy is summed over those at one end.", "Some polarisation reaches 1 per μm at 1.84 eV, and at 1.98 eV all of them do, a spread of 0.14 eV. By axis, it is first reached at 1.98 eV along a, 1.96 eV along b and 1.84 eV along c.", "Up to 9 eV, the mean ε₂, smoothed by 0.1 eV, has a peak of 14 at 3.6 eV.", "Light of 589 nm lies above the direct gap, so the index there is the real part of a complex one, which we haven't tested and which can change fast with the wavelength. The mean index doesn't rise from 656 nm to 486, where it is 3.71 and 3.43, so it has no Abbe number.", "The mean indices, the absorption, its onsets and the efficiency are from n and k averaged over the three principal polarisations, whose permittivities are the eigenvalues of the complex tensor. The electronic permittivity is the mean of those eigenvalues in the static limit, and so needn't be the mean index squared. At 589 nm the three polarisations have indices of 3.23, 3.47 and 4.24, and coefficients 4πk/λ of 2.9, 2.2 and 33 per μm. Where the polarisations differ much, a real film or powder can be far from their mean, depending on its grains' size and orientation.", "Sunlight (AM1.5G) offers 34.1 mA/cm² above the band gap of 1.37 eV, of which a film 500 nm thick on a mirror, with no reflection at its front, absorbs 18.5 by direct transitions. With only the radiative loss of a perfect absorber with that gap, a film's efficiency would be 17.9%. With so indirect a gap a real film also absorbs with a phonon's help, as silicon does, and could be far more efficient."]}, "run_times": {"this_property": ["HSE06 single point with band energies (16 atoms, 32 k-points, bands at 3 k-points): 42 s on 32 vCPUs (Intel Xeon).", "r²SCAN single point with independent-particle optics (16 atoms, 36 k-points, 18-point k-mesh for the optics, 194 bands, k·p interpolation between the k-points): 2.2 min on 4 vCPUs (Intel Xeon).", "r²SCAN single point with independent-particle optics (16 atoms, 36 k-points, 1 k-point for the optics, 32 empty bands): 44 s on 4 vCPUs (Intel Xeon).", "Together these used 34 vCPU-minutes."]}}